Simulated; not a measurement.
{"formula": "MnWO4", "space_group": "P2/c", "property": "the electronic and static permittivities, Born charges and optical vibrations at Γ", "method": {"name": "the dielectric response, starting from the crystal as relaxed in r²SCAN+D3", "program": "our DFT code", "run_in": "PBEsol+U", "as_run": ["Perturbation theory here doesn't take r²SCAN+D3 with spin, so the crystal was relaxed again in PBEsol+U, with a U of 3.9 eV on Mn and 6.2 eV on W. Its cell is then 3.0% larger, and its gap on the k-mesh is 2.69 eV."], "in_general": "Perturbation theory gives the electronic permittivity and Born charges, without dispersion corrections. Where it can't take the ground state's functional, the crystal is relaxed in another. Harmonic vibrations give the ions' part. Against measurements, r²SCAN's electronic permittivity was typically 5% off (HSE06's 2%), at worst 31% high or 66% low, and the top frequency 3%. Across 120 crystals, r²SCAN's static permittivity was typically 4% off below 20, and 21% above. Our DFT code gives the electrons' response and force constants. A repeat uses VASP. Our own scripts take slopes where VASP gives only forces or Berry phases, impose symmetry and sum rules, find the modes, and apply Gonze and Lee's formulas.", "caveats": ["In our tests on other crystals, without a U, PBEsol's electronic permittivity was typically 10% above measurement, and more at narrow gaps."]}, "notes": ["Our DFT code calculated the response to a field and the vibrations at Γ by perturbation theory in PBEsol+U, for the relaxed crystal, in its magnetic order."], "caution": "Some of these results are doubtful; see the notes after them.", "values": {"electronic_permittivity": 5.24, "static_permittivity": 16.2, "refractive_index": 2.288, "birefringence": 0.167, "lowest_optical_vibration_at_Γ_in_cm⁻¹": 91, "highest_vibration_at_Γ_without_the_longitudinal_shift_in_cm⁻¹": 861, "highest_vibration_at_Γ_with_the_longitudinal_shift_in_cm⁻¹": 870}, "structure": {"cell": {"a": 4.759, "b": 5.723, "c": 4.971, "beta": 91.01}, "sites": [["Mn", "2e", 0, 0.1795, 0.25], ["W", "2f", 0.5, 0.6805, 0.25], ["O", "4g", 0.2456, 0.124, 0.6019], ["O", "4g", 0.286, 0.3956, 0.0592]], "relaxed_in": "r²SCAN+D3", "starting_structure": "a measured one from the Crystallography Open Database"}, "notes_on_the_results": {"notes": ["Perturbation theory here doesn't take r²SCAN+D3 with spin, so the crystal was relaxed again in PBEsol+U, with a U of 3.9 eV on Mn and 6.2 eV on W. Its cell is then 3.0% larger, and its gap on the k-mesh is 2.69 eV. In our tests on other crystals, without a U, PBEsol's electronic permittivity was typically 10% above measurement, and more at narrow gaps.", "Electronic permittivity ε∞, with the ions held: 4.91 along b, and from 5.13 to 5.67 in the plane of a and c, with a mean of 5.24. Well below the gap and above the vibrations, the mean gives a refractive index of 2.288, and the birefringence is 0.167.", "Born charges in e, as means over directions: Mn +2.85 (principal values +2.62, +2.62 and +3.31), W +6.16 (principal values +5.20, +5.83 and +7.45), O1 −2.15 (principal values −4.02, −1.45 and −0.97), O2 −2.35 (principal values −3.78, −2.29 and −0.99).", "Static permittivity, with the ions free and the cell held: 13.5 along b, and from 15.2 to 19.8 in the plane of a and c, with a mean of 16.2. Of the 11.0 that the ions add to the mean, 2.71 comes from the vibration at 266 cm⁻¹ (kinetic energy 83% O), 1.33 from that at 190 cm⁻¹ (72% Mn and 18% O) and 1.20 from that at 170 cm⁻¹ (81% Mn and 14% W). The lowest vibration that adds 0.1 or more is at 145 cm⁻¹ (48% O and 43% Mn), and adds 0.87. The polar vibrations' mean frequency, weighted by what each adds and taken over inverse squares, is 236 cm⁻¹.", "Optical vibrations at Γ, without the longitudinal shift, run from 91 to 861 cm⁻¹, and number 33. The lowest one's kinetic energy is 81% W and 11% Mn, and the highest one's 96% O. With the field that a long polar wave brings, the highest frequency in any direction is 870 cm⁻¹."], "on_the_method": {"caveats": ["D3's coefficients change steeply with this crystal's size, which may have given it a false cell, energy, modulus or magnetic order."]}}, "run_times": {"this_calculation": ["Our DFT code, PBEsol+U single point (24 atoms, 36 k-points, spin-polarised): 17 s on 4 vCPUs (Intel Xeon).", "Our DFT code, PBEsol+U single point (24 atoms, 144 k-points, spin-polarised): 33 s on 16 vCPUs (Intel Xeon).", "Our DFT code, PBEsol+U relaxation (24 atoms, 36 k-points, spin-polarised, 6 steps): 2.0 min on 16 vCPUs (Intel Xeon).", "Our DFT code, PBEsol+U single point with band energies, 3 runs (24 atoms, 144 k-points, spin-polarised): from 32 s (bands at 35 k-points) to 86 s (bands at 20 k-points) on 16 vCPUs (Intel Xeon), summing to 2.7 min.", "Our DFT code, PBEsol+U DFPT Γ-point phonons, permittivity and Born charges with their ground state (24 atoms, 75 k-points, 144-point k-mesh for the field's response in a reduced basis, spin-polarised): 51 min on 16 vCPUs (AMD EPYC).", "Together these used 15 vCPU-hours."]}}